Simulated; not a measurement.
{"formula": "BiSc2IrO8", "space_group": "Cmmm", "property": "refractive index and optical absorption", "method": {"name": "r²SCAN by independent particles, moved to HSE06's gap, without excitons, local fields, phonons or spin–orbit coupling", "program": "dft", "known_error": "We have no test on magnets, and in our tests on 54 other crystals with direct gaps over 1.2 eV, it missed the refractive index measured below the gap by 3% on average."}, "notes": ["Spin–orbit coupling, which is left out, may change the gap and this spectrum.", "The onsets share the error of HSE06's gap. In our one test on a magnet of a 4d or 5d metal HSE06's gap was about 2 eV wider than the measured one, and in 44 magnetic insulators of 3d metals it missed by 0.7 eV on average.", "The remaining notes are on the crystal's structure and ground state.", "The magnetic orders were compared without spin–orbit coupling, which is strong on Ir, and can change which is lowest.", "r²SCAN can choose the wrong magnetic order, or give one to a crystal that really has none."], "caution": "The crystal's structure or ground state is in some doubt; see the notes after the results.", "structure": {"cell": {"a": 6.674, "b": 6.835, "c": 6.43}, "sites": [["Bi", "2a", 0, 0, 0], ["Sc", "4l", 0, 0.5, 0.2544], ["Ir", "2d", 0, 0, 0.5], ["O", "4g", 0.3119, 0, 0], ["O", "4h", 0.2873, 0, 0.5], ["O", "8n", 0, 0.1889, 0.2697]], "relaxed_in": "r²SCAN", "starting_structure": "a calculated one from the Alexandria database"}, "values": {"refractive_index_at_long_wavelengths": 2.53, "electronic_permittivity": 6.38, "refractive_index_at_589_nm": 2.92, "refractive_index_at_589_nm_by_polarisation": {"along a": 3.03, "along b": 2.56, "along c": 3.14}, "birefringence_at_long_wavelengths": 0.493, "birefringence_at_589_nm": 0.575, "abbe_number": null, "onset_of_direct_absorption_at_1_per_μm_eV": 2.24, "onset_above_band_gap_eV": 0.13, "onset_of_direct_absorption_at_10_per_μm_eV": 2.42, "direct_absorption_at_589_nm_per_μm": 0, "efficiency_of_an_ideal_solar_cell_0.5_μm_thick_by_direct_absorption_percent": 17.1}, "ground_state": {"method": "r²SCAN", "program": "dft", "energy_above_hull_meV_per_atom": 0, "magnetic_order": "antiferromagnetic"}, "notes_on_the_results": {"notes": ["Every transition is moved up by 1.27 eV, which makes the least direct gap 2.14 eV, as in HSE06. The band gap in HSE06 is 2.11 eV, and without phonons nothing is absorbed between the two.", "The transition across r²SCAN's least direct gap is forbidden or nearly so: its Kane energy 2|p|²/m is under 0.01 eV. No transition at that point up to 3.0 eV higher has a mean Kane energy of 1 eV.", "The polarisations' onsets lie close together: their spread, from where one reaches 1 per μm to where all do, is 0.07 eV.", "Up to 9 eV, the mean ε₂, smoothed, has peaks of 4.4 at 2.5 eV, 11 at 3.8 eV and 6.2 at 7.8 eV.", "The mean index doesn't rise from 656 nm to 486, where it is 2.78 and 2.10, so it has no Abbe number.", "Sunlight (AM1.5G) offers 12.3 mA/cm² above the band gap of 2.11 eV, of which a film 500 nm thick on a mirror, with no reflection at its front, absorbs 10.3. With only the radiative loss of a perfect absorber with that gap, a film's efficiency would be 17.1%. That is as uncertain as the absorption near the edge.", "The shift exceeds the gap that it corrects, so the strength of the absorption near the edge is uncertain. Where that absorption is strong, the index is uncertain too, even at long wavelengths. In a magnet one shift for all transitions is crude, and those within an ion's own shell, which colour many such crystals, are missing. With Bi, spin–orbit coupling could lower the edge by anything from almost nothing to about 1.2 eV, depending on which states form it. If p, d or f levels of Bi and Ir form a band edge, spin–orbit coupling mixes them, which can brighten a weak or forbidden transition, though not one that parity forbids.", "The remaining notes are on the crystal's structure and ground state.", "Without a U, the gap in r²SCAN of a compound with moments on an open d shell can be several times too narrow."]}, "run_times": {"this_property": ["HSE06 single point with band energies (24 atoms, 3×3×3 k-mesh, bands at 8 k-points, spin-polarised): 70 s on 16 vCPUs (AMD EPYC).", "r²SCAN single point with independent-particle optics, 2 runs (24 atoms, 128 k-points, spin-polarised): 24 s (1 k-point for the optics, 61 empty bands) and 15 min (96 empty bands) on 16 vCPUs (AMD EPYC).", "Together these used 4.3 vCPU-hours."]}}